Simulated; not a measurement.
{"formula": "Sr19In8N7", "space_group": "Fm-3m", "property": "phonon spectrum", "method": {"name": "harmonic phonons by finite displacements in r²SCAN+rVV10", "program": "Our DFT code for the forces and phonopy 4.13 for the interpolation, with our own scripts for the force constants and sums", "known_error": "In our tests of r²SCAN, 11 of 136 crystals with a measured structure had an imaginary mode, and in 7 crystals whose lowest mode was at 20i to 73i cm⁻¹, VASP's lay within 9 cm⁻¹ of it."}, "notes": ["The force constants are from frozen waves at 3 distinct wavevectors, on a superlattice that is at least 22 Å across. The softest waves were calculated again with more k-points. One further wave was calculated apart, and the interpolation doesn't use it.", "The electrons are smeared by 0.15 eV, which weakens any anomaly that comes from the Fermi surface.", "The zone's boundary is listed only where a wave doubles the cell.", "The k-points can move a metal's low modes far: in our tests a denser mesh raised one by half in one metal, and made a large imaginary one real in another.", "The dispersion's lines are in the reciprocal axes of the conventional cell, and run from Γ up to the wave that doubles the primitive cell. A point with * is interpolated, which is least sure for the lowest branches, and can make a real mode imaginary. Only the lowest and the highest modes are listed, and … stands for the rest.", "A negative frequency is an imaginary one."], "caution": "Some of these results are doubtful; see the notes after them.", "structure": {"cell": {"a": 15.56}, "sites": [["Sr", "4a", 0, 0, 0], ["Sr", "24e", 0.3335, 0, 0], ["Sr", "48h", 0, 0.165, 0.165], ["In", "32f", 0.3213, 0.3213, 0.3213], ["N", "4b", 0.5, 0.5, 0.5], ["N", "24e", 0.174, 0, 0]], "relaxed_in": "r²SCAN+rVV10", "starting_structure": "a calculated one from the Materials Project"}, "values": {"has_imaginary_modes": null, "highest_frequency_cm-1": 461, "optical_frequencies_at_gamma_cm-1": [-24, -24, -24, 48, 48, 48, 50, 50, 50, 50, 50, 50, 52, 52, 52, 63, 63, 66, 66, 66, 76, 76, 76, 77, 77, 77, 84, 84, 89, 89, 89, 95, 95, 95, 96, 96, 96, 96, 96, 96, 99, 99, 106, 106, 106, 110, 110, 110, 111, 111, 111, 122, 122, 122, 122, 128, 129, 129, 129, 135, 135, 135, 137, 137, 144, 144, 144, 147, 165, 165, 165, 167, 176, 176, 181, 181, 181, 198, 250, 250, 250, 283, 283, 283, 299, 299, 299, 345, 345, 345, 361, 361, 361, 367, 367, 397, 397, 397, 461], "frequencies_at_zone_boundary_cm-1": {"X": [-24, 38, 38, 39, 39, 46, 46, 47, 47, 50, 52, 55, 55, 58, 59, 59, 59, 59, 63, 64, 64, 64, 64, 65, 70, 73, 73, 80, 82, 83, 83, 84, 84, 84, 86, 86, 90, 94, 95, 95, 95, 97, 99, 102, 102, 103, 103, 108, 110, 114, 115, 115, 117, 118, 118, 119, 120, 120, 122, 124, 124, 131, 133, 133, 133, 136, 136, 137, 137, 146, 147, 154, 158, 168, 168, 172, 174, 184, 184, 187, 204, 249, 249, 251, 286, 286, 292, 302, 302, 305, 334, 334, 341, 364, 365, 365, 371, 373, 396, 396, 398, 457], "L": [21, 21, 22, 34, 34, 37, 37, 39, 49, 49, 50, 53, 53, 59, 59, 62, 64, 64, 65, 65, 67, 67, 69, 69, 69, 70, 73, 73, 77, 86, 86, 86, 86, 89, 90, 90, 90, 90, 91, 94, 95, 95, 96, 102, 102, 105, 107, 107, 108, 112, 112, 115, 118, 119, 119, 120, 120, 122, 122, 126, 126, 126, 126, 132, 134, 134, 138, 141, 144, 144, 147, 156, 161, 164, 164, 179, 179, 183, 183, 184, 201, 248, 249, 249, 293, 293, 301, 303, 303, 321, 324, 324, 327, 362, 362, 368, 379, 379, 387, 391, 391, 461]}, "dispersion_cm-1": {"(ζ, 0, 0)": {"ζ = 0": [-24, -24, -24, 0, 0, 0, 48, 48, 48, 50, 50, 50, 50, 50, 50, 52, 52, 52, 63, 63, 66, 66, 66, 76, 76, 76, 77, 77, 77, 84, 84, 89, 89, 89, 95, 95, 95, 96, 96, 96, 96, 96, 96, "…", 345, 345, 345, 361, 361, 361, 367, 367, 397, 397, 397, 461], "ζ = 1/2*": [-24, 18, 18, 24, 24, 39, 47, 47, 48, 48, 50, 50, 51, 52, 52, 58, 58, 59, 60, 64, 64, 64, "…", 366, 382, 387, 396, 396, 460], "ζ = 7/12*": [-24, 24, 24, 27, 27, 44, 47, 47, 49, 49, 50, 51, 52, 52, 52, 59, 59, 60, 61, 64, 64, 64, "…", 367, 382, 388, 396, 396, 459], "ζ = 1": [-24, 38, 38, 39, 39, 46, 46, 47, 47, 50, 53, 55, 55, 58, 59, 59, 59, 59, 63, 64, 64, 64, 64, "…", 371, 373, 396, 396, 398, 457]}, "(ζ, ζ, 0)": {"ζ = 0": [-24, -24, -24, 0, 0, 0, 48, 48, 48, 50, 50, 50, 50, 50, 50, 52, 52, 52, 63, 63, 66, 66, 66, 76, 76, 76, 77, 77, 77, 84, 84, 89, 89, 89, 95, 95, 95, 96, 96, 96, 96, 96, 96, "…", 345, 345, 345, 361, 361, 361, 367, 367, 397, 397, 397, 461], "ζ = 1/2*": [14, 20, 21, 33, 34, 40, 44, 48, 48, 48, 51, 51, 51, 55, 57, 58, 60, "…", 379, 385, 391, 397, 460], "ζ = 1": [-24, 38, 38, 39, 39, 46, 46, 47, 47, 50, 53, 55, 55, 58, 59, 59, 59, 59, 63, 64, 64, 64, 64, "…", 371, 373, 396, 396, 398, 457]}, "(ζ, ζ, ζ)": {"ζ = 0": [-24, -24, -24, 0, 0, 0, 48, 48, 48, 50, 50, 50, 50, 50, 50, 52, 52, 52, 63, 63, 66, 66, 66, 76, 76, 76, 77, 77, 77, 84, 84, 89, 89, 89, 95, 95, 95, 96, 96, 96, 96, 96, 96, "…", 345, 345, 345, 361, 361, 361, 367, 367, 397, 397, 397, 461], "ζ = 1/4": [-13, -11, -11, 21, 21, 35, 45, 45, 46, 49, 49, 49, 51, 54, 54, 57, 57, 59, 64, 64, 64, 65, 65, "…", 365, 374, 374, 392, 394, 394, 461], "ζ = 1/2": [21, 21, 22, 34, 34, 37, 37, 39, 49, 49, 50, 53, 53, 59, 59, 62, 64, 64, 65, 65, 67, 67, 69, 69, "…", 368, 379, 379, 387, 391, 391, 461]}}, "density_of_states": {"bin_width_cm-1": 25, "percent_of_modes": [2, 8, 16, 16, 16, 11, 4, 4, 1, 3, 0, 3, 4, 3, 4, 4, 0, 0, 1], "percent_imaginary": 0.8}, "mean_frequency_cm-1": null, "zero_point_energy_meV_per_atom": null, "vibrational_entropy_J_per_K_mol_atoms": null, "isochoric_heat_capacity_J_per_K_mol_atoms": null}, "ground_state": {"method": "r²SCAN+rVV10", "program": "our DFT code", "energy_above_hull_meV_per_atom": 0, "magnetic_order": "none"}, "notes_on_the_results": {"notes": ["It isn't settled whether any mode is imaginary. The lowest calculated mode is 24i cm⁻¹ at X. That mode's stiffness is within the calculation's noise of zero. It has 99% of its kinetic energy on Sr, and moves the atoms mostly across the wavevector. Sr moves furthest.", "The sums over the modes don't count as values, since they need every mode to be real, which is in doubt. With every imaginary mode, which is 0.8% of all, taken as a real one of the same size, the sums over the zone give a mean frequency of 147 cm⁻¹, a zero-point energy of 27.4 meV per atom, and at 298 K an entropy of 40.2 and a heat capacity of 23.5 J/(K·mol of atoms). The lowest gap in the spectrum runs from 187 to 198 cm⁻¹."]}, "run_times": {"this_property": ["Our DFT code, r²SCAN+rVV10 single point, 57 runs: from 19 s (34 atoms, 128 k-points) to 11 min (68 atoms, 108 k-points) on 16 vCPUs (AMD EPYC), summing to 6.0 h.", "phonopy, phonon spectrum and thermal properties from given force constants (34 atoms): 2 s on 4 vCPUs (Intel Xeon).", "phonopy, phonon density of states from given force constants (34 atoms): 2 s on 4 vCPUs (Intel Xeon).", "phonopy, phonon dispersion from given force constants (34 atoms): 2 s on 4 vCPUs (Intel Xeon).", "Together these used 96 vCPU-hours."]}}